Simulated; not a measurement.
{"series": "XPS lines: O in place of the X (X is the site's own atom), at the dangling bond that H131 leaves in a stack of nitrided SiO₂ on Si(110), and in stacks of the same bonding, by the channel's share of Ge", "what_changes": "the channel's share of Ge. The atom with the hole differs too, as each member says", "about": "These values are gathered from the members' own records, and the series may have further members that aren't given here. A pair of members is compared in the methods that have both. The methods disagree on it if two put it in opposite orders, each by more than any stated margin, and it's otherwise too close to tell if one is within that margin. Signs are counted likewise. A percentage is null where the mean size is within the margin. Agreement between methods doesn't show that they're right.", "quantities": [{"quantity": "the change that the defect makes in an atom's O 1s binding energy, in eV, with the defect in charge 0", "methods_and_checks": [{"for": ["0%: a dangling bond on N, backed by two Si, with O in place of the N (built at H131 and N130), 0.1 Å into the amorphous SiO₂ from interface 2: O232, 3.1 Å from the defect's centre, with bonds to two Si"], "about": "XPS binding energies by ΔSCF in VASP 6.6.1, with plane waves to 420 eV and PAW potentials, in the screened hybrid HSE06, the meta-GGA r²SCAN and the GGA PBEsol, each self-consistent. A binding energy is the total energy with one core electron taken from one atom, less the ground state's, with the atoms held. The valence electrons relax about the hole. The hole is spherical and has no spin, and the other core electrons are frozen, so there are no multiplets, spin–orbit splittings, satellites or widths. The structures were relaxed beforehand in our DFT code's HSE06. The runs have the one k-point (¼, ¼, ¼). The electron leaves the cell, and the hole's periodic images are removed by this study's own solution of Komsa and Pasquarello's model, with the layers' calculated optical permittivities. That leaves a lone hole at its nearest interface, with the thick layer on each side going on for ever, and with any layer of under 8.5 Å between them as it is. No layer has free carriers. The defect has the lowest form that a search found near its site, from starts that were built by rule or proposed by learned potentials. It's named as it was built, and its bonds show what it became. Only a few of the added and near atoms have a hole. Most near ones were picked for a bond to an added atom or for the largest change of their potential in our DFT code, so they aren't typical. Each charge has the spin that a search for lower electronic states found in our DFT code, and keeps it with the hole. Of the charges that stayed at the defect, those given are up to three that HSE06 has lowest as the Fermi level crosses the gap of Si, with the one at its top, and the neutral one of a bare O vacancy. None under −4 was tried, and those over +4 only for some impurities and added protons. The defect's own images are removed by that model too, with static permittivities, and its cell is lined up with the clean stack at the far atoms. Each binding energy is calculated as a difference from the same line in a gas, and put on an absolute scale by the measured O 1s at 539.9 eV in H₂O (as given in Huang, J. Chem. Theory Comput., 20, 7990, 2024). A shift uses no measured value. The valence edge of Si is its bulk's, at the layer's middle in the clean stack, in each functional's own bands, and a crystal's includes spin–orbit coupling. Its distance from this cell's last filled level is our DFT code's, with r²SCAN's for PBEsol. A measurement from the Fermi level is higher by that level's height over the edge. Against measurements, this study's HSE06 values (r²SCAN's at metals) were off on average by 0.32 eV (28.4%) in 55 shifts of atoms at interfaces or defects (with the right sign in 50 of the 51 of 0.3 eV or more), 0.33 eV (12.1%) in 16 shifts between layers (with the right sign in 16 of the 16 of 0.3 eV or more) and 0.42 eV (42% of a typical shift of 1 eV) in 38 lines counted from another element's or from a metal's Fermi level. Our marks are 25% with nine right signs in ten for each of the first two groups, and 0.5 eV for the third. By those, the first misses. Without GeO₂'s values, whose miss led us to change Ge's PAW file, the first group was 0.29 eV (26.6%) off, and the first misses. 49 more measured values have no calculated one. A measured peak's assignment to a bonding is itself often inferred, and some were measured on another shell, as Ga's and Ge's 3d. Of the shifts in the first two groups, O's 12 were 0.50 eV (32.1%) off. As a test of the frozen core, HSE06's shifts between gas molecules were set against all-electron ΔSCF in PySCF: O 1s was, on average over 15 shifts, 0.02 eV (1%) off. Each value is one atom's, in one small model, and atoms of one bonding differ by a few tenths of an eV in a glass. The core is frozen but for the hole."}, {"for": ["25%: a dangling bond on N, backed by two Si, with O in place of the N (built at H131 and N130), 0.1 Å into the amorphous SiO₂ from interface 2: O232, 3.1 Å from the defect's centre, with bonds to two Si"], "about": "XPS binding energies by ΔSCF in VASP 6.6.1, with plane waves to 420 eV and PAW potentials, in the screened hybrid HSE06, the meta-GGA r²SCAN and the GGA PBEsol, each self-consistent. A binding energy is the total energy with one core electron taken from one atom, less the ground state's, with the atoms held. The valence electrons relax about the hole. The hole is spherical and has no spin, and the other core electrons are frozen, so there are no multiplets, spin–orbit splittings, satellites or widths. The structures were relaxed beforehand in our DFT code's HSE06. The runs have the one k-point (¼, ¼, ¼). The electron leaves the cell, and the hole's periodic images are removed by this study's own solution of Komsa and Pasquarello's model, with the layers' calculated optical permittivities. That leaves a lone hole at its nearest interface, with the thick layer on each side going on for ever, and with any layer of under 8.5 Å between them as it is. No layer has free carriers. The defect has the lowest form that a search found near its site, from starts that were built by rule or proposed by learned potentials. It's named as it was built, and its bonds show what it became. Only a few of the added and near atoms have a hole. Most near ones were picked for a bond to an added atom or for the largest change of their potential in our DFT code, so they aren't typical. Each charge has the spin that a search for lower electronic states found in our DFT code, and keeps it with the hole. Of the charges that stayed at the defect, those given are up to three that HSE06 has lowest as the Fermi level crosses the gap of Si₀.₇₅Ge₀.₂₅, with the one at its top, and the neutral one of a bare O vacancy. None under −4 was tried, and those over +4 only for some impurities and added protons. The defect's own images are removed by that model too, with static permittivities, and its cell is lined up with the clean stack at the far atoms. Each binding energy is calculated as a difference from the same line in a gas, and put on an absolute scale by the measured O 1s at 539.9 eV in H₂O (as given in Huang, J. Chem. Theory Comput., 20, 7990, 2024). A shift uses no measured value. The valence edge of Si₀.₇₅Ge₀.₂₅ is its bulk's, at the layer's middle in the clean stack, in each functional's own bands, and a crystal's includes spin–orbit coupling. Its distance from this cell's last filled level is our DFT code's, with r²SCAN's for PBEsol. A measurement from the Fermi level is higher by that level's height over the edge. Against measurements, this study's HSE06 values (r²SCAN's at metals) were off on average by 0.32 eV (28.4%) in 55 shifts of atoms at interfaces or defects (with the right sign in 50 of the 51 of 0.3 eV or more), 0.33 eV (12.1%) in 16 shifts between layers (with the right sign in 16 of the 16 of 0.3 eV or more) and 0.42 eV (42% of a typical shift of 1 eV) in 38 lines counted from another element's or from a metal's Fermi level. Our marks are 25% with nine right signs in ten for each of the first two groups, and 0.5 eV for the third. By those, the first misses. Without GeO₂'s values, whose miss led us to change Ge's PAW file, the first group was 0.29 eV (26.6%) off, and the first misses. 49 more measured values have no calculated one. A measured peak's assignment to a bonding is itself often inferred, and some were measured on another shell, as Ga's and Ge's 3d. Of the shifts in the first two groups, O's 12 were 0.50 eV (32.1%) off. As a test of the frozen core, HSE06's shifts between gas molecules were set against all-electron ΔSCF in PySCF: O 1s was, on average over 15 shifts, 0.02 eV (1%) off. Each value is one atom's, in one small model, and atoms of one bonding differ by a few tenths of an eV in a glass. The core is frozen but for the hole."}], "members": [{"member": "0%: a dangling bond on N, backed by two Si, with O in place of the N (built at H131 and N130), 0.1 Å into the amorphous SiO₂ from interface 2: O232, 3.1 Å from the defect's centre, with bonds to two Si", "HSE06": -0.26, "r²SCAN": -0.26, "PBEsol": -0.27}, {"member": "25%: a dangling bond on N, backed by two Si, with O in place of the N (built at H131 and N130), 0.1 Å into the amorphous SiO₂ from interface 2: O232, 3.1 Å from the defect's centre, with bonds to two Si", "HSE06": -0.26, "r²SCAN": -0.26, "PBEsol": -0.27}], "agreement": {"margin": 0.1, "all methods": {"on_each_member's_sign": {"agree": 2, "disagree": 0}, "on_each_pair's_order": {"agree": 0, "disagree": 0, "too_close_to_tell": 1}}, "r²SCAN against HSE06": {"on_each_member's_sign": {"agree": 2, "disagree": 0}, "on_each_pair's_order": {"agree": 0, "disagree": 0, "too_close_to_tell": 1}, "mean_difference": 0.0, "mean_absolute_difference_as_percent_of_the_mean_size": 0.0, "mean_absolute_difference_in_changes_between_members_as_percent_of_their_mean_size": null}, "PBEsol against HSE06": {"on_each_member's_sign": {"agree": 2, "disagree": 0}, "on_each_pair's_order": {"agree": 0, "disagree": 0, "too_close_to_tell": 1}, "mean_difference": -0.01, "mean_absolute_difference_as_percent_of_the_mean_size": 3.8, "mean_absolute_difference_in_changes_between_members_as_percent_of_their_mean_size": null}}}, {"quantity": "the added atom's O 1s binding energy from the valence edge of the first layer, in eV, with the defect in charge 0", "methods_and_checks": [{"for": ["0%: a dangling bond on N, backed by two Si, with O in place of the N (built at H131 and N130), 0.1 Å into the amorphous SiO₂ from interface 2: O236, added, with bonds to two Si"], "about": "XPS binding energies by ΔSCF in VASP 6.6.1, with plane waves to 420 eV and PAW potentials, in the screened hybrid HSE06, the meta-GGA r²SCAN and the GGA PBEsol, each self-consistent. A binding energy is the total energy with one core electron taken from one atom, less the ground state's, with the atoms held. The valence electrons relax about the hole. The hole is spherical and has no spin, and the other core electrons are frozen, so there are no multiplets, spin–orbit splittings, satellites or widths. The structures were relaxed beforehand in our DFT code's HSE06. The runs have the one k-point (¼, ¼, ¼). The electron leaves the cell, and the hole's periodic images are removed by this study's own solution of Komsa and Pasquarello's model, with the layers' calculated optical permittivities. That leaves a lone hole at its nearest interface, with the thick layer on each side going on for ever, and with any layer of under 8.5 Å between them as it is. No layer has free carriers. The defect has the lowest form that a search found near its site, from starts that were built by rule or proposed by learned potentials. It's named as it was built, and its bonds show what it became. Only a few of the added and near atoms have a hole. Most near ones were picked for a bond to an added atom or for the largest change of their potential in our DFT code, so they aren't typical. Each charge has the spin that a search for lower electronic states found in our DFT code, and keeps it with the hole. Of the charges that stayed at the defect, those given are up to three that HSE06 has lowest as the Fermi level crosses the gap of Si, with the one at its top, and the neutral one of a bare O vacancy. None under −4 was tried, and those over +4 only for some impurities and added protons. The defect's own images are removed by that model too, with static permittivities, and its cell is lined up with the clean stack at the far atoms. Each binding energy is calculated as a difference from the same line in a gas, and put on an absolute scale by the measured O 1s at 539.9 eV in H₂O (as given in Huang, J. Chem. Theory Comput., 20, 7990, 2024). A shift uses no measured value. The valence edge of Si is its bulk's, at the layer's middle in the clean stack, in each functional's own bands, and a crystal's includes spin–orbit coupling. Its distance from this cell's last filled level is our DFT code's, with r²SCAN's for PBEsol. A measurement from the Fermi level is higher by that level's height over the edge. Against measurements, this study's HSE06 values (r²SCAN's at metals) were off on average by 0.32 eV (28.4%) in 55 shifts of atoms at interfaces or defects (with the right sign in 50 of the 51 of 0.3 eV or more), 0.33 eV (12.1%) in 16 shifts between layers (with the right sign in 16 of the 16 of 0.3 eV or more) and 0.42 eV (42% of a typical shift of 1 eV) in 38 lines counted from another element's or from a metal's Fermi level. Our marks are 25% with nine right signs in ten for each of the first two groups, and 0.5 eV for the third. By those, the first misses. Without GeO₂'s values, whose miss led us to change Ge's PAW file, the first group was 0.29 eV (26.6%) off, and the first misses. 49 more measured values have no calculated one. A measured peak's assignment to a bonding is itself often inferred, and some were measured on another shell, as Ga's and Ge's 3d. Of the shifts in the first two groups, O's 12 were 0.50 eV (32.1%) off. As a test of the frozen core, HSE06's shifts between gas molecules were set against all-electron ΔSCF in PySCF: O 1s was, on average over 15 shifts, 0.02 eV (1%) off. Each value is one atom's, in one small model, and atoms of one bonding differ by a few tenths of an eV in a glass. The core is frozen but for the hole."}, {"for": ["25%: a dangling bond on N, backed by two Si, with O in place of the N (built at H131 and N130), 0.1 Å into the amorphous SiO₂ from interface 2: O236, added, with bonds to two Si"], "about": "XPS binding energies by ΔSCF in VASP 6.6.1, with plane waves to 420 eV and PAW potentials, in the screened hybrid HSE06, the meta-GGA r²SCAN and the GGA PBEsol, each self-consistent. A binding energy is the total energy with one core electron taken from one atom, less the ground state's, with the atoms held. The valence electrons relax about the hole. The hole is spherical and has no spin, and the other core electrons are frozen, so there are no multiplets, spin–orbit splittings, satellites or widths. The structures were relaxed beforehand in our DFT code's HSE06. The runs have the one k-point (¼, ¼, ¼). The electron leaves the cell, and the hole's periodic images are removed by this study's own solution of Komsa and Pasquarello's model, with the layers' calculated optical permittivities. That leaves a lone hole at its nearest interface, with the thick layer on each side going on for ever, and with any layer of under 8.5 Å between them as it is. No layer has free carriers. The defect has the lowest form that a search found near its site, from starts that were built by rule or proposed by learned potentials. It's named as it was built, and its bonds show what it became. Only a few of the added and near atoms have a hole. Most near ones were picked for a bond to an added atom or for the largest change of their potential in our DFT code, so they aren't typical. Each charge has the spin that a search for lower electronic states found in our DFT code, and keeps it with the hole. Of the charges that stayed at the defect, those given are up to three that HSE06 has lowest as the Fermi level crosses the gap of Si₀.₇₅Ge₀.₂₅, with the one at its top, and the neutral one of a bare O vacancy. None under −4 was tried, and those over +4 only for some impurities and added protons. The defect's own images are removed by that model too, with static permittivities, and its cell is lined up with the clean stack at the far atoms. Each binding energy is calculated as a difference from the same line in a gas, and put on an absolute scale by the measured O 1s at 539.9 eV in H₂O (as given in Huang, J. Chem. Theory Comput., 20, 7990, 2024). A shift uses no measured value. The valence edge of Si₀.₇₅Ge₀.₂₅ is its bulk's, at the layer's middle in the clean stack, in each functional's own bands, and a crystal's includes spin–orbit coupling. Its distance from this cell's last filled level is our DFT code's, with r²SCAN's for PBEsol. A measurement from the Fermi level is higher by that level's height over the edge. Against measurements, this study's HSE06 values (r²SCAN's at metals) were off on average by 0.32 eV (28.4%) in 55 shifts of atoms at interfaces or defects (with the right sign in 50 of the 51 of 0.3 eV or more), 0.33 eV (12.1%) in 16 shifts between layers (with the right sign in 16 of the 16 of 0.3 eV or more) and 0.42 eV (42% of a typical shift of 1 eV) in 38 lines counted from another element's or from a metal's Fermi level. Our marks are 25% with nine right signs in ten for each of the first two groups, and 0.5 eV for the third. By those, the first misses. Without GeO₂'s values, whose miss led us to change Ge's PAW file, the first group was 0.29 eV (26.6%) off, and the first misses. 49 more measured values have no calculated one. A measured peak's assignment to a bonding is itself often inferred, and some were measured on another shell, as Ga's and Ge's 3d. Of the shifts in the first two groups, O's 12 were 0.50 eV (32.1%) off. As a test of the frozen core, HSE06's shifts between gas molecules were set against all-electron ΔSCF in PySCF: O 1s was, on average over 15 shifts, 0.02 eV (1%) off. Each value is one atom's, in one small model, and atoms of one bonding differ by a few tenths of an eV in a glass. The core is frozen but for the hole."}], "members": [{"member": "0%: a dangling bond on N, backed by two Si, with O in place of the N (built at H131 and N130), 0.1 Å into the amorphous SiO₂ from interface 2: O236, added, with bonds to two Si", "HSE06": 530.94, "r²SCAN": 531.26, "PBEsol": 531.44}, {"member": "25%: a dangling bond on N, backed by two Si, with O in place of the N (built at H131 and N130), 0.1 Å into the amorphous SiO₂ from interface 2: O236, added, with bonds to two Si", "HSE06": 531.2, "r²SCAN": 531.49, "PBEsol": 531.65}], "agreement": {"margin": 0.1, "all methods": {"on_each_member's_sign": {"agree": 2, "disagree": 0}, "on_each_pair's_order": {"agree": 1, "disagree": 0}}, "r²SCAN against HSE06": {"on_each_member's_sign": {"agree": 2, "disagree": 0}, "on_each_pair's_order": {"agree": 1, "disagree": 0}, "mean_difference": 0.305, "mean_absolute_difference_as_percent_of_the_mean_size": 0.1, "mean_absolute_difference_in_changes_between_members_as_percent_of_their_mean_size": 11.5}, "PBEsol against HSE06": {"on_each_member's_sign": {"agree": 2, "disagree": 0}, "on_each_pair's_order": {"agree": 1, "disagree": 0}, "mean_difference": 0.475, "mean_absolute_difference_as_percent_of_the_mean_size": 0.1, "mean_absolute_difference_in_changes_between_members_as_percent_of_their_mean_size": 19.2}}}, {"quantity": "the change that the defect makes in an atom's Si 2p binding energy, in eV, with the defect in charge 0", "methods_and_checks": [{"for": ["0%: a dangling bond on N, backed by two Si, with O in place of the N (built at H131 and N130), 0.1 Å into the amorphous SiO₂ from interface 2: Si160, bonded to the added O, with bonds to three O and one N", "0%: a dangling bond on N, backed by two Si, with O in place of the N (built at H131 and N130), 0.1 Å into the amorphous SiO₂ from interface 2: Si3, bonded to the added O, with bonds to three Si and one O"], "about": "XPS binding energies by ΔSCF in VASP 6.6.1, with plane waves to 420 eV and PAW potentials, in the screened hybrid HSE06, the meta-GGA r²SCAN and the GGA PBEsol, each self-consistent. A binding energy is the total energy with one core electron taken from one atom, less the ground state's, with the atoms held. The valence electrons relax about the hole. The hole is spherical and has no spin, and the other core electrons are frozen, so there are no multiplets, spin–orbit splittings, satellites or widths. The structures were relaxed beforehand in our DFT code's HSE06. The runs have the one k-point (¼, ¼, ¼). The electron leaves the cell, and the hole's periodic images are removed by this study's own solution of Komsa and Pasquarello's model, with the layers' calculated optical permittivities. That leaves a lone hole at its nearest interface, with the thick layer on each side going on for ever, and with any layer of under 8.5 Å between them as it is. No layer has free carriers. The defect has the lowest form that a search found near its site, from starts that were built by rule or proposed by learned potentials. It's named as it was built, and its bonds show what it became. Only a few of the added and near atoms have a hole. Most near ones were picked for a bond to an added atom or for the largest change of their potential in our DFT code, so they aren't typical. Each charge has the spin that a search for lower electronic states found in our DFT code, and keeps it with the hole. Of the charges that stayed at the defect, those given are up to three that HSE06 has lowest as the Fermi level crosses the gap of Si, with the one at its top, and the neutral one of a bare O vacancy. None under −4 was tried, and those over +4 only for some impurities and added protons. The defect's own images are removed by that model too, with static permittivities, and its cell is lined up with the clean stack at the far atoms. Each binding energy is calculated as a difference from the same line in a gas, and put on an absolute scale by the measured Si 2p at 107.3 eV in SiH₄ (as given in Ozaki, arXiv:1607.05544, 2016). A shift uses no measured value. The valence edge of Si is its bulk's, at the layer's middle in the clean stack, in each functional's own bands, and a crystal's includes spin–orbit coupling. Its distance from this cell's last filled level is our DFT code's, with r²SCAN's for PBEsol. A measurement from the Fermi level is higher by that level's height over the edge. Against measurements, this study's HSE06 values (r²SCAN's at metals) were off on average by 0.32 eV (28.4%) in 55 shifts of atoms at interfaces or defects (with the right sign in 50 of the 51 of 0.3 eV or more), 0.33 eV (12.1%) in 16 shifts between layers (with the right sign in 16 of the 16 of 0.3 eV or more) and 0.42 eV (42% of a typical shift of 1 eV) in 38 lines counted from another element's or from a metal's Fermi level. Our marks are 25% with nine right signs in ten for each of the first two groups, and 0.5 eV for the third. By those, the first misses. Without GeO₂'s values, whose miss led us to change Ge's PAW file, the first group was 0.29 eV (26.6%) off, and the first misses. 49 more measured values have no calculated one. A measured peak's assignment to a bonding is itself often inferred, and some were measured on another shell, as Ga's and Ge's 3d. Of the shifts in the first two groups, Si's 36 were 0.20 eV (10.8%) off. As a test of the frozen core, HSE06's shifts between gas molecules were set against all-electron ΔSCF in PySCF: Si 2p was, on average over 5 shifts, 0.26 eV (12%) too large. Each value is one atom's, in one small model, and atoms of one bonding differ by a few tenths of an eV in a glass. The core is frozen but for the hole."}, {"for": ["25%: a dangling bond on N, backed by two Si, with O in place of the N (built at H131 and N130), 0.1 Å into the amorphous SiO₂ from interface 2: Si160, bonded to the added O, with bonds to three O and one N", "25%: a dangling bond on N, backed by two Si, with O in place of the N (built at H131 and N130), 0.1 Å into the amorphous SiO₂ from interface 2: Si3, bonded to the added O, with bonds to three Si and one O"], "about": "XPS binding energies by ΔSCF in VASP 6.6.1, with plane waves to 420 eV and PAW potentials, in the screened hybrid HSE06, the meta-GGA r²SCAN and the GGA PBEsol, each self-consistent. A binding energy is the total energy with one core electron taken from one atom, less the ground state's, with the atoms held. The valence electrons relax about the hole. The hole is spherical and has no spin, and the other core electrons are frozen, so there are no multiplets, spin–orbit splittings, satellites or widths. The structures were relaxed beforehand in our DFT code's HSE06. The runs have the one k-point (¼, ¼, ¼). The electron leaves the cell, and the hole's periodic images are removed by this study's own solution of Komsa and Pasquarello's model, with the layers' calculated optical permittivities. That leaves a lone hole at its nearest interface, with the thick layer on each side going on for ever, and with any layer of under 8.5 Å between them as it is. No layer has free carriers. The defect has the lowest form that a search found near its site, from starts that were built by rule or proposed by learned potentials. It's named as it was built, and its bonds show what it became. Only a few of the added and near atoms have a hole. Most near ones were picked for a bond to an added atom or for the largest change of their potential in our DFT code, so they aren't typical. Each charge has the spin that a search for lower electronic states found in our DFT code, and keeps it with the hole. Of the charges that stayed at the defect, those given are up to three that HSE06 has lowest as the Fermi level crosses the gap of Si₀.₇₅Ge₀.₂₅, with the one at its top, and the neutral one of a bare O vacancy. None under −4 was tried, and those over +4 only for some impurities and added protons. The defect's own images are removed by that model too, with static permittivities, and its cell is lined up with the clean stack at the far atoms. Each binding energy is calculated as a difference from the same line in a gas, and put on an absolute scale by the measured Si 2p at 107.3 eV in SiH₄ (as given in Ozaki, arXiv:1607.05544, 2016). A shift uses no measured value. The valence edge of Si₀.₇₅Ge₀.₂₅ is its bulk's, at the layer's middle in the clean stack, in each functional's own bands, and a crystal's includes spin–orbit coupling. Its distance from this cell's last filled level is our DFT code's, with r²SCAN's for PBEsol. A measurement from the Fermi level is higher by that level's height over the edge. Against measurements, this study's HSE06 values (r²SCAN's at metals) were off on average by 0.32 eV (28.4%) in 55 shifts of atoms at interfaces or defects (with the right sign in 50 of the 51 of 0.3 eV or more), 0.33 eV (12.1%) in 16 shifts between layers (with the right sign in 16 of the 16 of 0.3 eV or more) and 0.42 eV (42% of a typical shift of 1 eV) in 38 lines counted from another element's or from a metal's Fermi level. Our marks are 25% with nine right signs in ten for each of the first two groups, and 0.5 eV for the third. By those, the first misses. Without GeO₂'s values, whose miss led us to change Ge's PAW file, the first group was 0.29 eV (26.6%) off, and the first misses. 49 more measured values have no calculated one. A measured peak's assignment to a bonding is itself often inferred, and some were measured on another shell, as Ga's and Ge's 3d. Of the shifts in the first two groups, Si's 36 were 0.20 eV (10.8%) off. As a test of the frozen core, HSE06's shifts between gas molecules were set against all-electron ΔSCF in PySCF: Si 2p was, on average over 5 shifts, 0.26 eV (12%) too large. Each value is one atom's, in one small model, and atoms of one bonding differ by a few tenths of an eV in a glass. The core is frozen but for the hole."}], "members": [{"member": "0%: a dangling bond on N, backed by two Si, with O in place of the N (built at H131 and N130), 0.1 Å into the amorphous SiO₂ from interface 2: Si160, bonded to the added O, with bonds to three O and one N", "HSE06": 0.37, "r²SCAN": 0.36, "PBEsol": 0.33}, {"member": "0%: a dangling bond on N, backed by two Si, with O in place of the N (built at H131 and N130), 0.1 Å into the amorphous SiO₂ from interface 2: Si3, bonded to the added O, with bonds to three Si and one O", "HSE06": 0.46, "r²SCAN": 0.45, "PBEsol": 0.42}, {"member": "25%: a dangling bond on N, backed by two Si, with O in place of the N (built at H131 and N130), 0.1 Å into the amorphous SiO₂ from interface 2: Si160, bonded to the added O, with bonds to three O and one N", "HSE06": 0.37, "r²SCAN": 0.37, "PBEsol": 0.34}, {"member": "25%: a dangling bond on N, backed by two Si, with O in place of the N (built at H131 and N130), 0.1 Å into the amorphous SiO₂ from interface 2: Si3, bonded to the added O, with bonds to three Si and one O", "HSE06": 0.46, "r²SCAN": 0.45, "PBEsol": 0.42}], "agreement": {"margin": 0.1, "all methods": {"on_each_member's_sign": {"agree": 4, "disagree": 0}, "on_each_pair's_order": {"agree": 0, "disagree": 0, "too_close_to_tell": 6}}, "r²SCAN against HSE06": {"on_each_member's_sign": {"agree": 4, "disagree": 0}, "on_each_pair's_order": {"agree": 0, "disagree": 0, "too_close_to_tell": 6}, "mean_difference": -0.0075, "mean_absolute_difference_as_percent_of_the_mean_size": 1.8, "mean_absolute_difference_in_changes_between_members_as_percent_of_their_mean_size": null}, "PBEsol against HSE06": {"on_each_member's_sign": {"agree": 4, "disagree": 0}, "on_each_pair's_order": {"agree": 0, "disagree": 0, "too_close_to_tell": 6}, "mean_difference": -0.0375, "mean_absolute_difference_as_percent_of_the_mean_size": 9.0, "mean_absolute_difference_in_changes_between_members_as_percent_of_their_mean_size": null}}}]}